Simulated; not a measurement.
{"formula": "BaMgO2", "space_group": "P4/nmm", "property": "doping limits", "method": {"name": "r²SCAN supercells of the charged native defects, at one k-point, corrected for their size, and set against HSE06's band edges", "program": "VASP 6.6.1, with our DFT code for the band edges and the permittivity, and pydefect 0.10.1 for the correction", "known_error": "Where two crystals' limits differed by 0.75 eV or more, the one with the lower value had reached the higher measured carrier density in 26 of 26 p-type pairs, mostly against three oxides, and 36 of 47 n-type ones, and in wide gaps the limits can be too hopeful by 0.7 eV or more."}, "notes": ["The limits are from vacancies of Ba, Mg and O; interstitial Ba, Mg and O; the antisites O on Ba, O on Mg, Ba on O and Mg on O. Net charges are in brackets, with any spin. With its electrons paired, each is taken at its usual charges, or, if it has none, at growing charges of both signs, up to one that is too great for it, and beyond 4 only as far as its ions' full charges lead. Unpaired electrons are tried where one of those states has a level for them. A listed state needn't be the defect's stable one anywhere in the gap, and at a high charge may include carriers that the host traps beside it. The supercell has 64 atoms, and its images lie 11.1 Å apart. There, at one mean-value k-point, away from Γ, VASP relaxed 69 defect structures with PBEsol, and then, with r²SCAN, each defect's best at each charge that it held. A relaxation stops, often at its first step in the second functional, once it is predicted to gain under 4 meV more in the first or 8 meV in the second, and that gain is counted. One that runs out of steps may have up to 50 meV left. The size correction (after Kumagai and Oba) uses a static permittivity of 19.3 to 19.4 by axis.", "A limit is the Fermi level at which the first of these native defects costs nothing, and says nothing of whether a dopant dissolves or is shallow.", "The remaining notes are on the crystal's structure and ground state.", "The gap in r²SCAN is typically 20 to 30% too narrow, by our tests."], "caution": "Some of these results are doubtful; see the notes after them.", "values": {"host_band_gap_eV": 4.19, "p_type_limit_above_valence_band_eV": 0.5, "n_type_limit_below_conduction_band_eV": -0.49, "growth_for_these_limits": "the best for each doping", "are_only_lower_bounds": true}, "structure": {"origin_choice": 2, "cell": {"a": 3.935, "c": 7.799}, "sites": [["Ba", "2c", 0.25, 0.25, 0.3227], ["Mg", "2c", 0.25, 0.25, 0.921], ["O", "2a", 0.75, 0.25, 0], ["O", "2c", 0.25, 0.25, 0.6609]], "relaxed_in": "r²SCAN", "starting_structure": "a calculated one from the Alexandria database"}, "ground_state": {"method": "r²SCAN", "program": "our DFT code", "energy_above_hull_meV_per_atom": 35, "magnetic_order": "none"}, "notes_on_the_results": {"notes": ["Aligned by the mean electrostatic potential, HSE06's valence-band top lies 0.80 eV below r²SCAN's, and its conduction-band bottom 0.25 eV above r²SCAN's, whose gap is 3.14 eV with the supercell's settings. The chemical potentials are bounded by the crystal's competing phases, calculated in our DFT code with r²SCAN at 0 K, and by O₂ at 1000 K and 1 bar, with free energies from CODATA and the NIST-JANAF tables. Any lower form of its own formula is ignored. These energies put the crystal 35 meV per atom above its competing phases of other formulas, so it is taken as level with them, which narrows the chemical potentials' range or fixes them.", "p-type limit: 0.50 eV, counted from the valence-band top into the gap. With the Fermi level there, the O vacancy (2+) costs nothing. This is with chemical potentials, counted from the elements at 0 K, of −4.42 eV for Ba, −4.85 eV for Mg and −1.10 eV for O, in equilibrium with O₂ gas at 1000 K and 1 bar, solid BaO from the Materials Project and solid MgO from the Materials Project.", "In that growth, with the Fermi level at the valence-band top, the formation energies, in the order in which the donors would pin it, are −1.00 eV for the O vacancy (2+), 0.38 eV for interstitial Mg (2+), 1.80 eV for Mg on O (4+), 3.35 eV for Ba on O (4+), 3.16 eV for Mg on O (3+, spin 1/2), 3.36 eV for interstitial Ba (2+), 3.49 eV for O on Mg (2+), 5.56 eV for Ba on O (3+, spin 1/2), 1.91 eV for the O vacancy (+, spin 1/2), 5.82 eV for Mg on O (2+), 10.36 eV for Ba on O (2+), 7.43 eV for interstitial Ba (+, spin 1/2) and 13.64 eV for Ba on O (+, spin 1/2). Around the O vacancy (2+), its 4 nearest Mg (at first 2.06 Å away) move about 0.25 Å outwards.", "n-type limit: −0.49 eV, counted from the conduction-band bottom into the gap, and so inside the band. Only with the Fermi level there would the Ba vacancy (2−) cost nothing. In a gap this wide, the error in that edge leaves it open whether n-type doping is hindered. This is with chemical potentials, counted from the elements at 0 K, of −0.06 eV for Ba, −0.49 eV for Mg and −5.46 eV for O, in equilibrium with solid BaO from the Materials Project, solid MgO from the Materials Project and solid Ba₂O from our own calculations. The limit depends on how stable solid Ba₂O really is, for which only a predicted structure was used.", "In that growth, with the Fermi level at the conduction-band bottom, the formation energies, in the order in which the acceptors would pin it, are 0.98 eV for the Ba vacancy (2−), 1.25 eV for the Mg vacancy (2−), 4.97 eV for O on Ba (4−), 2.56 eV for interstitial O (2−), 5.30 eV for O on Mg (4−), 6.19 eV for O on Mg (3−, spin 1/2), 6.20 eV for O on Ba (3−, spin 1/2), 6.76 eV for O on Ba (2−), 7.05 eV for O on Mg (2−), 7.22 eV for Mg on O (2−, spin 1), 4.07 eV for interstitial O (−, spin 1/2), 8.64 eV for Ba on O (2−), 4.82 eV for the Mg vacancy (−, spin 1/2), 6.77 eV for Mg on O (−, spin 1/2), 8.45 eV for Ba on O (−, spin 1/2) and 9.80 eV for O on Mg (−, spin 1/2). Where a defect costs more at a greater charge, by these energies it never takes that charge with the Fermi level in the gap. Around the Ba vacancy (2−), its 9 nearest O (at first 2.64 to 3.19 Å away) move about 0.1 Å outwards, and its nearest Mg (at first 3.13 Å away) moves about 0.1 Å inwards.", "HSE06 often falls short in a gap this wide. DD-RSH-CAM, a hybrid whose exact exchange follows the crystal's screening in r²SCAN, puts the band edges 5.7 eV apart, by our DFT code and without spin–orbit coupling. In oxides that is often 0.5 eV or more too wide. With its edges in place of HSE06's, the same defects would give a p-type limit of 1.57 eV and an n-type limit of −0.08 eV. In our tests on four oxides and nitrides, published n-type limits lay within about 0.2 eV of DD-RSH-CAM's, and three p-type ones between the two hybrids'.", "O on Ba (2+), O on Ba (+), O on Mg (4+), O on Mg (+) and O on Mg (3+) are left out, since each doesn't hold that charge here, and takes electrons from the valence band or from distant atoms. Ba on O (4−), Ba on O (3−), Mg on O (4−) and Mg on O (3−) are left out, since each doesn't hold that charge here, and gives electrons to the conduction band or to distant atoms. Whether a defect holds a charge was tested only in PBEsol or r²SCAN, so a state that is left out might be held with the Fermi level between r²SCAN's band edge and HSE06's. Both limits lie beyond r²SCAN's own band edges, so such a state could pin the Fermi level sooner. A hole or an electron in a wide orbital that is made of a band's own states is taken to move with that band's edge from r²SCAN to HSE06. The formation energies above include that change, which is 0.80 eV for the Mg vacancy (−, spin 1/2).", "A self-trapped hole in the perfect crystal, which isn't counted here, costs nothing with the Fermi level 0.67 eV above the valence-band top, so by this method it pins the Fermi level there first."]}, "run_times": {"this_property": ["Our DFT code, r²SCAN single point (8 atoms, 64 k-points): 3 s on 4 vCPUs (AMD EPYC).", "Our DFT code, HSE06 single point with band energies (8 atoms, 75 k-points, bands at 3 k-points): 34 s on 16 vCPUs (Intel Xeon).", "Our DFT code, r²SCAN single point with band energies (8 atoms, 144 k-points, bands at 4 k-points): 4 s on 4 vCPUs (AMD EPYC).", "Our DFT code, r²SCAN DFPT Γ-point phonons, permittivity and Born charges with their ground state (8 atoms, 64 k-points, further k-points of its own for the field's response): 36 s on 4 vCPUs (AMD EPYC).", "pydefect, finite-size charge corrections, 100 runs: 1 to 3 s each on 4 vCPUs, summing to 3.4 min.", "Our DFT code, r²SCAN DFPT permittivity and Born charges with their ground state (8 atoms, 64 k-points, further k-points of its own for the field's response): 19 s on 4 vCPUs (AMD EPYC).", "Our DFT code, RPA@r²SCAN dielectric matrix at one q-point with its ground state (8 atoms, 4 k-points, 1,084 empty bands, 150 eV screening cutoff): 19 s on 16 vCPUs (Intel Xeon).", "Our DFT code, DD-RSH-CAM single point (8 atoms, 75 k-points): 23 s on 16 vCPUs (Intel Xeon).", "Our DFT code, DD-RSH-CAM's screened stand-in single point with band energies (8 atoms, 75 k-points, bands at 3 k-points): 35 s on 16 vCPUs (Intel Xeon).", "Its runs, timed or not, include those on the perfect crystal, and any on an element, but not those behind its hull of competing phases."]}}